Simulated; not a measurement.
{"formula": "CaLaCo2Ge4", "space_group": "Amm2", "property": "surface energy and work function", "of": {"face": "(0 0 1)", "terminations": ["half a plane of Ge, with Ge at 1.51 Å and La at 2.64 Å beneath it as cut", "half a plane of Ge, with Ca at 1.02 Å beneath it as cut"]}, "method": {"name": "r²SCAN on a slab", "program": "dft"}, "notes": ["The cut leaves half of one plane on each side, and a face that ends in a whole plane can have very different values.", "The cut breaks 22.4 Ca–Ge (3.16 to 3.32 Å), 5.6 Ge–Ge (2.57 Å), 5.6 La–Ge (3.40 to 3.41 Å) and 2.8 Co–Ge (2.27 Å) bonds per nm², for the two new faces together.", "The slab's two sides differ, so its energy and stress are their means, and any pair of numbers is in the order of the terminations.", "The slab is bare and stoichiometric. A learned potential (PET-OMat) chose its cut and starting positions, from which r²SCAN relaxed it, with its middle held.", "The remaining notes are on the crystal's structure and ground state.", "r²SCAN puts the magnetic metals Cr, Fe and Co too low in energy beside many of their compounds, so one that has been made can seem unstable, most of all where that element is among its competing phases."], "caution": "Some of these results are doubtful; see the notes after them.", "values": {"mean_surface_energy_J_per_m2": null, "work_function_eV": null}, "structure": {"cell": {"a": 4.159, "b": 4.301, "c": 16.799}, "sites": [["Ca", "2a", 0, 0, 0], ["La", "2b", 0.5, 0, 0.2178], ["Co", "2a", 0, 0, 0.7882], ["Co", "2b", 0.5, 0, 0.4252], ["Ge", "2a", 0, 0, 0.3601], ["Ge", "2a", 0, 0, 0.6503], ["Ge", "2b", 0.5, 0, 0.5605], ["Ge", "2b", 0.5, 0, 0.8599]], "relaxed_in": "r²SCAN", "starting_structure": "a calculated one from the Open Quantum Materials Database", "slab": {"atoms": 32, "thickness_A": 16.8, "surface_cell": {"a": 5.98, "b": 5.98, "gamma": 91.9}}}, "ground_state": {"method": "r²SCAN", "program": "dft", "energy_above_hull_meV_per_atom": 34, "magnetic_order": "antiferromagnetic"}, "notes_on_the_results": {"notes": ["The slab, or the cell that it's set against, may not have kept the crystal's state of spins and orbitals. So its figures are unreliable, and none is given as a value.", "The remaining notes are on the crystal's structure and ground state.", "Only some starts reach its moments, and DFT often gives such a metal moments that the real one lacks, so this one's may not be real."], "on_the_method": {"known_error": "None applies, since it gives no value."}}, "run_times": {"this_property": ["The learned potential PET-OMat, first guess at the structure, which DFT may not use (16 atoms): 9 s on 4 vCPUs (AMD EPYC).", "The learned potential PET-OMat, screening and relaxations of candidate slabs, 3 runs (at most 96 atoms): from 66 s (1 face) to 3.6 min (12 faces) on 16 vCPUs, summing to 6.0 min.", "r²SCAN relaxation in a fixed cell, 4 runs (spin-polarised, cell with vacuum): from 2.6 min (32 atoms, 49 k-points, 4 steps) to 22 min (32 atoms, 49 k-points, 5 steps) on 16 vCPUs, summing to 50 min.", "r²SCAN single point, 7 runs (spin-polarised): from 1.9 min (16 atoms, 800 k-points) to 15 min (48 atoms, 49 k-points, cell with vacuum) on 16 vCPUs, summing to 48 min.", "Together these used 28 vCPU-hours.", "These runs were for 4 cuts of its faces together."]}}